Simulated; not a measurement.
{"formula": "CuAgSb", "space_group": "I4/mmm", "property": "plasma frequency and Fermi velocity", "method": {"name": "r²SCAN", "program": "The DFT code and BoltzTraP2 26.3.1", "known_error": "In our tests on 28 metals, its plasma frequencies missed the measured ones by 13% in the median and were mostly too high, most of all in the magnets Fe and FeSn, at 1.7 and 2.6 times the measured."}, "notes": ["BoltzTraP2 interpolated the bands from 525 irreducible k-points. The sums over the Fermi surface are at 300 K, without spin–orbit coupling. The plasma frequency is Drude's, unscreened. All electrons are taken to have one mean free path λ, which isn't calculated. Correlations that make electrons heavier are left out."], "structure": {"cell": {"a": 4.236, "c": 12.622}, "sites": [["Cu", "4c", 0, 0.5, 0], ["Ag", "4e", 0, 0, 0.1336], ["Sb", "4e", 0, 0, 0.3616]], "relaxed_in": "r²SCAN", "starting_structure": "a calculated one from the Alexandria database"}, "values": {"plasma_frequency_eV": 5.86, "rms_fermi_velocity_1e5_m_per_s": 8.04, "resistivity_times_mean_free_path_1e-16_ohm_m2": 12.5, "lowest_plasma_frequency_eV": 5.04, "highest_plasma_frequency_eV": 6.23, "resistivity_times_mean_free_path_along_best_axis_1e-16_ohm_m2": 11.5, "resistivity_times_mean_free_path_along_worst_axis_1e-16_ohm_m2": 15.0}, "ground_state": {"method": "r²SCAN", "program": "dft", "energy_above_hull_meV_per_atom": 74, "magnetic_order": "none"}, "notes_on_the_results": {"notes": ["The plasma frequency is 6.23 eV in the ab plane and 5.04 along c, with a root mean square of 5.86. On their own k-mesh, these sums have 0.38 states per eV and atom at the Fermi level.", "The resistivity times λ is 11.5 × 10⁻¹⁶ Ω m² in the ab plane and 15.0 along c, with a harmonic mean of 12.5."]}, "run_times": {"this_property": ["r²SCAN single point with band energies, 2 runs (6 atoms, 400 k-points): 17 s (bands at 87 k-points) and 24 s (bands at 180 k-points) on 4 vCPUs (Intel Xeon).", "r²SCAN single point with band energies, 3 runs (6 atoms, 400 k-points): from 9 s (bands at 525 k-points) to 13 s (bands at 320 k-points) on 16 vCPUs (Intel Xeon), summing to 31 s.", "BoltzTraP2, band interpolation and Boltzmann transport, 3 runs (6 atoms, 4 bands): from 8 s (180 irreducible k-points) to 11 s (525 irreducible k-points) on 4 vCPUs (AMD EPYC), summing to 28 s.", "Together these used 13 vCPU-minutes."]}}